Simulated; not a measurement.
{"formula": "GdMoO4Br", "space_group": "P-1", "property": "refractive index and optical absorption", "method": {"name": "r²SCAN by independent particles, moved to HSE06's gap, without excitons, local fields, phonons or spin–orbit coupling", "program": "dft", "known_error": "We have no test on magnets, and in our tests on 54 other crystals with direct gaps over 1.2 eV, it missed the refractive index measured below the gap by 3% on average."}, "notes": ["In a magnet one shift for all transitions is crude, and those within an ion's own shell, which colour many such crystals, are missing. r²SCAN misplaces the f levels of Gd, so the transitions from or to them are unreliable.", "The onsets share the error of HSE06's gap. In our tests on 25 oxides of early transition metals to which it gave 2 to 4 eV, HSE06 missed the measured gap, mostly an edge of absorption, by 0.4 eV on average, and was usually too wide.", "Coordinates of k are in the reciprocal axes of the conventional cell.", "The remaining notes are on the crystal's structure and ground state.", "The gap in r²SCAN is typically 20 to 30% too narrow, by our tests.", "r²SCAN can choose the wrong magnetic order, or give one to a crystal that really has none."], "caution": "The crystal's structure or ground state is in some doubt; see the notes after the results.", "values": {"refractive_index_at_long_wavelengths": 2.03, "electronic_permittivity": 4.12, "refractive_index_at_589_nm": 2.09, "refractive_index_at_589_nm_by_polarisation": {"at 5° from b": 1.99, "at 12° from a": 2.11, "nearly perpendicular to the ab plane": 2.15}, "birefringence_at_long_wavelengths": 0.144, "birefringence_at_589_nm": 0.161, "abbe_number": 24, "onset_of_direct_absorption_at_1_per_μm_eV": 3.92, "onset_above_band_gap_eV": 1.03, "onset_of_direct_absorption_at_10_per_μm_eV": 4.43, "direct_absorption_at_589_nm_per_μm": 0, "efficiency_of_an_ideal_solar_cell_0.5_μm_thick_by_direct_absorption_percent": 0.5}, "structure": {"cell": {"a": 6.911, "b": 7.283, "c": 11.048, "alpha": 105.4, "beta": 107.39, "gamma": 92.94}, "sites": [["Gd", "2i", 0.1099, 0.3487, 0.2323], ["Gd", "2i", 0.1474, 0.1226, 0.7316], ["Mo", "2i", 0.2314, 0.814, 0.1336], ["Mo", "2i", 0.2742, 0.5929, 0.6289], ["O", "2i", 0.1047, 0.0173, 0.1795], ["O", "2i", 0.1236, 0.6516, 0.2006], ["O", "2i", 0.1586, 0.7932, 0.7003], ["O", "2i", 0.1688, 0.7291, 0.9612], ["O", "2i", 0.1729, 0.5091, 0.4547], ["O", "2i", 0.2125, 0.4184, 0.7009], ["O", "2i", 0.4609, 0.3527, 0.3276], ["O", "2i", 0.5031, 0.1323, 0.7937], ["Br", "2i", 0.2422, 0.014, 0.482], ["Br", "2i", 0.31, 0.2869, 0.0207]], "relaxed_in": "r²SCAN", "starting_structure": "a calculated one from the Materials Project"}, "ground_state": {"method": "r²SCAN", "program": "dft", "energy_above_hull_meV_per_atom": 0, "magnetic_order": "ferrimagnetic", "kind_of_order_is_decided_in_this_method": false}, "notes_on_the_results": {"notes": ["Every transition is moved up by 0.78 eV, which makes the least direct gap 3.21 eV, as in HSE06. The band gap in HSE06 is 2.89 eV, and without a phonon or the flip of a spin nothing is absorbed between the two.", "The transition across r²SCAN's least direct gap, at the zone-boundary point k = (0, 0.5, −0.5), is weak: its Kane energy 2|p|²/m is 0.01 eV, as a mean over polarisations. The first transition at that point whose mean Kane energy is 1 eV or more lies 2.31 eV higher.", "Direct absorption that is under 1 per μm, but can still matter in a thick piece, begins at the least direct gap of 3.21 eV.", "The polarisations' onsets lie close together: their spread, from where one reaches 1 per μm to where all do, is 0.07 eV.", "Up to 10 eV, the mean ε₂, smoothed, has peaks of 1.5 at 4.7 eV, 5.3 at 5.9 eV, 5.8 at 7.9 eV and 5.7 at 8.9 eV.", "Sunlight (AM1.5G) offers 2.5 mA/cm² above the band gap of 2.89 eV, of which a film 500 nm thick on a mirror, with no reflection at its front, absorbs 0.2 by direct transitions. With only the radiative loss of a perfect absorber with that gap, a film's efficiency would be 0.5%.", "The remaining notes are on the crystal's structure and ground state.", "Learned potentials relaxed some other structures of this formula and put them higher, and DFT didn't calculate them, so one may still be lower.", "The magnetic order is undecided, since the lowest states are too close to rank with confidence. Its opposed Gd moments are equal, as in an antiferromagnet, and it counts as ferrimagnetic only because no symmetry relates their sites."]}, "run_times": {"this_property": ["HSE06 single point with band energies (28 atoms, 18 k-points, bands at 6 k-points, spin-polarised): 69 s on 32 vCPUs (AMD EPYC).", "r²SCAN single point with independent-particle optics, 2 runs (28 atoms, 84 k-points, spin-polarised): 2.7 min (1 k-point for the optics, 111 empty bands) and 24 min (168 empty bands) on 16 vCPUs (AMD EPYC).", "Together these used 7.8 vCPU-hours."]}}